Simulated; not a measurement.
{"formula": "LaY7O12", "space_group": "C2/c", "property": "point defect", "of": {"defect": "Zr on Y's site", "site": ["Y", "4b", 0, 0.5, 0]}, "method": {"name": "HSE06 supercell at one k-point, with the atoms held where r²SCAN left them after a search in PBEsol, and corrected for its size", "program": "VASP 6.6.1, with our DFT code for the band gap and the permittivities, and pydefect 0.10.1 for the correction", "known_error": "Twenty donors' levels were 0.13 eV from measured ones on average, but the eight deeper than 0.1 eV were 0.3 off and the worst 1.2."}, "notes": ["Charges from +1 to −1 were calculated, in a supercell of 80 atoms whose images lie 10.7 Å apart. There, at one mean-value k-point, away from Γ, VASP relaxed eleven defect structures with PBEsol, and then, with r²SCAN, the best at each charge that the defect held. A relaxation stops, often at its first step in the second functional, once it is predicted to gain under 4 meV more in the first or 8 meV in the second, and that gain is counted. One that runs out of steps may have up to 50 meV left. The size correction (after Kumagai and Oba) uses a static permittivity of 13.7 to 13.8 by axis. Of three sites it is on the one that is lowest at a charge of +1, by 0.02 and 0.02 eV in PBEsol. Its other charges were started only there, and on another site its levels may differ. Of the five sites that Y has, only three were calculated.", "Only the nearest neighbours are listed, so longer bonds may be left out.", "The remaining notes are on the crystal's structure and ground state.", "The gap in r²SCAN is typically 20 to 30% too narrow, by our tests."], "caution": "Some of these results are doubtful; see the notes after them.", "structure": {"cell": {"a": 15.083, "b": 10.706, "c": 10.697, "beta": 134.75}, "sites": [["La", "4a", 0, 0, 0], ["Y", "4b", 0, 0.5, 0], ["Y", "4e", 0, 0.2235, 0.25], ["Y", "4e", 0, 0.7151, 0.25], ["Y", "8f", 0.2194, 0.2513, 0.721], ["Y", "8f", 0.2463, 0.4982, 0.5269], ["O", "8f", 0.0967, 0.3718, 0.4577], ["O", "8f", 0.1067, 0.1333, 0.7555], ["O", "8f", 0.1278, 0.3584, 0.0296], ["O", "8f", 0.1333, 0.1453, 0.2381], ["O", "8f", 0.1407, 0.404, 0.7699], ["O", "8f", 0.1463, 0.107, 0.5146]], "relaxed_in": "r²SCAN", "starting_structure": "an ordered model of a disordered alloy, made by putting other elements into a structure from the Materials Project or the Crystallography Open Database and relaxing it with the learned potential PET-OMat"}, "values": {"host_band_gap_eV": 5.57, "stable_charges": [1, 0, -1], "further_charges_may_be_stable": true, "transition_levels": [{"charges": "+1/0", "above_valence_band_eV": 4.93, "below_conduction_band_eV": 0.63}, {"charges": "0/-1", "above_valence_band_eV": 5.44, "below_conduction_band_eV": 0.13}]}, "ground_state": {"method": "r²SCAN", "program": "our DFT code", "energy_above_hull_meV_per_atom": 13, "magnetic_order": "none"}, "notes_on_the_results": {"notes": ["VASP then ran HSE06 on four of the defect's structures and on the perfect cell, with the atoms held. Those are the states that were stable in r²SCAN or might become so, and the hybrid hasn't tested any other charge. The valence-band top is the perfect cell's highest level, moved by r²SCAN's step from its k-point to the true top, and the gap of 5.6 eV is HSE06's by our DFT code.", "As the Fermi level rises through the gap, the defect's charge goes from +1 to 0, then −1. (+1/0) lies 4.93 eV above the valence-band top and 0.63 eV below the conduction-band bottom. (0/−1) lies 5.44 eV above the valence-band top and 0.13 eV below the conduction-band bottom.", "Counting from the valence-band top, the study from r²SCAN's energies, in the same gap, has (+1/0) at 4.55 eV. That study's energy at a charge of 0 isn't plain r²SCAN's, whose self-interaction tends to spread a carrier. The trapped electron's energy is taken from its orbital, as calculated in the same structure without that carrier. Not all of that study's levels are settled.", "At a charge of +1, it has 6 O at 2.13 to 2.16 Å, where Y had 6 O at 2.27 to 2.30 Å. At a charge of 0, with one unpaired electron and 77% of the atoms' spin on three Y and one La, it has 6 O at 2.10 to 2.16 Å, where Y had 6 O at 2.27 to 2.30 Å. At a charge of −1, it has 6 O at 2.12 to 2.38 Å, where Y had 6 O at 2.27 to 2.30 Å, and lies 0.3 Å off the site.", "With self-interaction taken out, the study in r²SCAN traps an electron 1.02 eV from the conduction-band bottom, at a charge of 0. Methods can differ by half an eV or more on such a carrier, even on one structure.", "Where Zr has a partly filled d or f shell, its levels are less sure, since its structures and spins are r²SCAN's, and a hybrid too can misplace such a shell. Much of the conduction-band bottom lies on La, whose 4f levels r²SCAN misplaces, so the defect's levels are less sure than usual.", "No starting structure put a second electron into the first one's distortion, so a state with two may lie lower than any here, which would deepen its level or add one.", "HSE06 often makes so wide a gap too narrow, by a few tenths of an eV or, in the widest, by over 2 eV, so levels may lie further from one edge or both than is given, and one just inside the true gap may be missed."]}, "run_times": {"this_property": ["Our DFT code, r²SCAN single point (40 atoms, 24 k-points): 9 s on 16 vCPUs (AMD EPYC).", "Our DFT code, HSE06 single point with band energies (40 atoms, 2×2×2 k-mesh, bands at 3 k-points): 4.6 min on 16 vCPUs (AMD EPYC).", "Our DFT code, r²SCAN single point with band energies (40 atoms, 32 k-points, bands at 4 k-points): 17 s on 16 vCPUs (AMD EPYC).", "Our DFT code, r²SCAN DFPT Γ-point phonons, permittivity and Born charges with their ground state (40 atoms, 24 k-points, further k-points of its own for the field's response): 3.0 min on 16 vCPUs (AMD EPYC).", "pydefect, finite-size charge corrections, 18 runs: 2 to 4 s each on 4 vCPUs, summing to 49 s.", "Its runs, timed or not, include those on the perfect crystal, and the semilocal search for the defect's structures."]}}